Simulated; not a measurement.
{"series": "Crystals of Ir with 3 ligands bound by 2 O", "what_changes": "the ligands, or the crystal's form", "about": "These values are gathered from the members' own records, and the series may have further members that aren't given here. A pair of members is compared in the methods that have both. The methods disagree on it if two put it in opposite orders, each by more than any stated margin, and it's otherwise too close to tell if one is within that margin. Signs are counted likewise. A percentage is null where the mean size is within the margin. Agreement between methods doesn't show that they're right.", "quantities": [{"quantity": "the static energy of sublimation, in kJ/mol", "methods_and_checks": ["Plane-wave PAW DFT in VASP 6.6.1, at 520 eV, without spin–orbit coupling. rev-vdW-DF2 relaxed the crystal, with its cell and in its starting symmetry unless a mode at Γ proved clearly unstable, and the free molecule. r²SCAN-D4, r²SCAN+rVV10 and, in all but the dearest crystals, PBE0-D4 are single points on those structures. The compound is taken to stay this crystal and to evaporate whole: melting, other crystal forms, the loss of a ligand and decomposition weren't calculated, so a value doesn't show that it can be sublimed. In a check against measurements, rev-vdW-DF2 met our marks for enthalpies and temperatures, but missed our mark for changes between like compounds. They're mostly halides, carbonyls, cyclopentadienyls and β-diketonates, with no amide or alkoxide. Some vibrations, single points and gases' shapes were redone after its first scores. On 69 measured crystals the enthalpy's mean error was 13% in rev-vdW-DF2, 13% in r²SCAN-D4, 19% in r²SCAN+rVV10 and 11% in PBE0-D4, with biases of +8%, +3%, +17% and +3%. Part of that is the measurements', as two of one compound differ by 13% on average, in the 39 that have several. In rev-vdW-DF2 the change between 92 like pairs was off by 14 kJ/mol (81% of its mean size), with the right sign in 40 of the 53 changes of 10 kJ/mol or more. On 29, the kelvins at which a measured pressure is reached were off by 8%, 12%, 8% and 12%, in that order of methods, and the pressures by a mean 1.0, 1.6, 1.0 and 1.7 powers of ten. For the 16 metal-organics, hypothetical packings included, log10 of the calculated pressure over the measured one averaged +1.2, +1.9, +0.1 and +2.4, and 9 M(acac)3's entropies of sublimation were 12 to 20% too high, which r²SCAN+rVV10's high enthalpies offset. Hypothetical packings were off by 24% in 25 enthalpies and 15% in 6 temperatures, in rev-vdW-DF2. The worst temperature, ZrBr4's, was off by -44%."], "members": [{"member": "Ir(acac)3 (acac is CC(=O)C=C(C)[O-]) in P2_1/c, hypothetical, packed as its analogue in COD 2016084", "rev-vdW-DF2": 147.9, "r²SCAN-D4": 139.1, "r²SCAN+rVV10": 156.0, "PBE0-D4": 135.5}, {"member": "Ir(C5H7O3)3 (C5H7O3 is COC(=O)C=C(C)[O-]) in P-1, hypothetical, packed as its analogue in COD 2224525", "rev-vdW-DF2": 141.1, "r²SCAN-D4": 131.4, "r²SCAN+rVV10": 148.5, "PBE0-D4": 128.8}, {"member": "Ir(C7H9O2)3 (C7H9O2 is CC(=O)C1=C([O-])CCC1) in P2_1/c, hypothetical, packed as its analogue in COD 2234989", "rev-vdW-DF2": 188.4, "r²SCAN-D4": 172.3, "r²SCAN+rVV10": 196.0, "PBE0-D4": 167.4}, {"member": "Ir(C5H6ClO2)3 (C5H6ClO2 is CC(=O)C(Cl)=C(C)[O-]) in C2/c, hypothetical, packed as its analogue in COD 2235089", "rev-vdW-DF2": 147.8, "r²SCAN-D4": 132.3, "r²SCAN+rVV10": 154.0, "PBE0-D4": 130.0}, {"member": "Ir(C9H15O2)3 (C9H15O2 is CCCCC(C(C)=O)=C(C)[O-]) in P-1, hypothetical, packed as its analogue in COD 4345632", "rev-vdW-DF2": 204.0, "r²SCAN-D4": 179.6, "r²SCAN+rVV10": 208.8, "PBE0-D4": 169.9}, {"member": "Ir(C8H13O3)3 (C8H13O3 is CC([O-])=CC(=O)OC(C)(C)C) in P2_1/c, hypothetical, packed as its analogue in COD 2011456", "rev-vdW-DF2": 160.7, "r²SCAN-D4": 142.0, "r²SCAN+rVV10": 167.5, "PBE0-D4": 134.8}, {"member": "Ir(thd)3 (thd is CC(C)(C)C(=O)C=C([O-])C(C)(C)C) in C2/c, hypothetical, packed as its analogue in COD 4110801", "rev-vdW-DF2": 144.0, "r²SCAN-D4": 122.7, "r²SCAN+rVV10": 147.5, "PBE0-D4": 117.9}, {"member": "Ir(hfac)3 (hfac is FC(F)(F)C(=O)C=C([O-])C(F)(F)F) in P2_1/c, hypothetical, packed as its analogue in COD 4318157", "rev-vdW-DF2": 121.8, "r²SCAN-D4": 125.0, "r²SCAN+rVV10": 155.6, "PBE0-D4": 106.4}], "agreement": {"margin": 2.0, "all methods": {"on_each_member's_sign": {"agree": 8, "disagree": 0}, "on_each_pair's_order": {"agree": 20, "disagree": 3, "too_close_to_tell": 5}}, "r²SCAN-D4 against rev-vdW-DF2": {"on_each_member's_sign": {"agree": 8, "disagree": 0}, "on_each_pair's_order": {"agree": 24, "disagree": 2, "too_close_to_tell": 2}, "mean_difference": -13.9, "mean_absolute_difference_as_percent_of_the_mean_size": 9.4, "mean_absolute_difference_in_changes_between_members_as_percent_of_their_mean_size": 32.9}, "r²SCAN+rVV10 against rev-vdW-DF2": {"on_each_member's_sign": {"agree": 8, "disagree": 0}, "on_each_pair's_order": {"agree": 22, "disagree": 2, "too_close_to_tell": 4}, "mean_difference": 9.78, "mean_absolute_difference_as_percent_of_the_mean_size": 6.2, "mean_absolute_difference_in_changes_between_members_as_percent_of_their_mean_size": 27.1}, "PBE0-D4 against rev-vdW-DF2": {"on_each_member's_sign": {"agree": 8, "disagree": 0}, "on_each_pair's_order": {"agree": 24, "disagree": 1, "too_close_to_tell": 3}, "mean_difference": -20.6, "mean_absolute_difference_as_percent_of_the_mean_size": 13.1, "mean_absolute_difference_in_changes_between_members_as_percent_of_their_mean_size": 29.7}}}]}